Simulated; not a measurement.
{"formula": "Pd8In2As", "space_group": "Immm", "property": "electric field gradients and quadrupole couplings", "method": {"name": "r²SCAN", "program": "dft", "known_error": "In our tests on 74 crystals, 83 quadrupole couplings of various elements lay typically 10% from the measured ones, and within 25% four times in five, though small ones can be far off."}, "notes": ["The gradients are for atoms at rest. Vzz is the tensor's principal value of largest size. A coupling is the size of eQVzz/h, for the isotope's tabulated quadrupole moment Q (Stone, IAEA, INDC(NDS)-0833, 2021). A site's number counts its element's sites in the structure's order.", "Spin–orbit coupling is left out, which can move the gradients at and beside In. In our tests it moved some heavy elements' by next to nothing, and Bi's in Bi₂Se₃ by over half."], "caution": "Some of these results are doubtful; see the notes after them.", "values": {"sites": {"Pd1": {"Vzz_1e21_V_per_m2": null}, "Pd2": {"Vzz_1e21_V_per_m2": null}, "Pd3": {"Vzz_1e21_V_per_m2": null}, "In": {"Vzz_1e21_V_per_m2": -5.19, "asymmetry": 0.15, "isotope": "115In", "quadrupole_coupling_size_MHz": 97.0, "highest_NQR_line_MHz": 16.1}, "As": {"Vzz_1e21_V_per_m2": 11.6, "asymmetry": 0.52, "Vzz_axis": "along a", "isotope": "75As", "quadrupole_coupling_size_MHz": 87.6, "highest_NQR_line_MHz": 45.7}}}, "structure": {"cell": {"a": 4.551, "b": 5.748, "c": 13.666}, "sites": [["Pd", "4g", 0, 0.2478, 0], ["Pd", "4i", 0, 0, 0.1847], ["Pd", "8l", 0, 0.242, 0.3627], ["In", "4j", 0.5, 0, 0.3165], ["As", "2b", 0, 0.5, 0.5]], "relaxed_in": "r²SCAN", "starting_structure": "a calculated one from the Alexandria database"}, "ground_state": {"method": "r²SCAN", "program": "dft", "energy_above_hull_meV_per_atom": 70, "magnetic_order": "none"}, "notes_on_the_results": {"notes": ["In 10²¹ V/m², Vzz comes out as +2.11 (asymmetry 0.76) at Pd1, +1.84 (asymmetry 0.64) at Pd2 and +2.53 (asymmetry 0.40) at Pd3. That isn't given as a value, since it's what is left of large parts that cancel, on which our codes have disagreed.", "By Löwdin's projections, As's p orbital along the axis of Vzz holds 1.11 electrons, and the two across it 1.17 each on average. These counts move charge from anions to cations, so they compare only between sites with like neighbours, and to about 0.03 electron. In our tests an imbalance of under 0.2 electron followed the gradient poorly.", "At In, a coarser mesh of k-points may change the gradient by up to a quarter, or by 0.04 × 10²¹ V/m² where it is small.", "The remaining notes are on the crystal's structure and ground state.", "Another structure of this formula, one built by analogy with a form of Pt₈In₂As, in space group P4/mmm, lies 64 meV per atom below the crystal."]}, "run_times": {"this_property": ["r²SCAN single point with electric field gradients (11 atoms, 1,125 k-points): 25 s on 16 vCPUs (Intel Xeon).", "r²SCAN single point with electric field gradients (11 atoms, 480 k-points): 58 s on 4 vCPUs (Intel Xeon).", "r²SCAN single point (11 atoms, 480 k-points): 81 s on 4 vCPUs (Intel Xeon).", "Together these used 16 vCPU-minutes."]}}